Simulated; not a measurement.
{"formula": "BaAg2GeTeS3", "space_group": "P1", "property": "electronic permittivity and Born charges", "method": {"name": "HSE06 perturbation theory, with the ions held, on the structure from r²SCAN+rVV10", "program": "dft", "known_error": "In our tests of HSE06 on 19 crystals without moments, the electronic permittivity was typically 2% from the measured one, and at worst 35% too low."}, "notes": ["The indices and the reflectance, at normal incidence, hold well below the gap and above the vibrations, and the polarisability is by Clausius and Mossotti's relation. A single permittivity is a mean over directions, and the single index and the reflectance follow from the mean electronic permittivity. The principal indices are listed lowest first, and the birefringence is their spread.", "Tensors have x along a and y in the plane of a and b, and a Born tensor is that of the atom at its site's listed position, with a row for each direction of the field. An element's sites are numbered in the structure's order.", "The structure's stability wasn't tested in HSE06.", "The values leave out spin–orbit coupling.", "The remaining notes are on the crystal's structure and ground state.", "r²SCAN+rVV10 puts Cu's and Ag's filled d levels too high, so such a compound's gap is typically 0.6 to 1.1 eV too narrow, and can close."], "caution": "Some of these results are doubtful; see the notes after them.", "values": {"electronic_permittivity": 6.33, "refractive_index": 2.52, "principal_refractive_indices": [2.387, 2.535, 2.62], "birefringence": 0.233, "reflectance_below_the_gap": 0.186, "electronic_polarisability_Å3_per_formula_unit": 31.0, "electronic_permittivity_tensor": [[5.93, -0.27, 0.34], [-0.27, 6.35, -0.01], [0.34, -0.01, 6.72]], "born_charges_e": [{"site": "Ag1", "mean": 1.26, "tensor": [[1.08, -0.26, 0.1], [-0.17, 1.42, -0.12], [-0.03, -0.13, 1.29]]}, {"site": "Ag2", "mean": 0.95, "tensor": [[0.82, -0.18, -0.02], [-0.31, 0.67, 0.22], [0.03, 0.02, 1.37]]}, {"site": "Ba", "mean": 2.83, "tensor": [[2.82, 0.1, -0.25], [0.15, 2.87, 0.08], [-0.17, 0.12, 2.79]]}, {"site": "Ge", "mean": 2.83, "tensor": [[2.68, 0.21, 0.23], [0.1, 2.78, -0.16], [0.35, -0.11, 3.02]]}, {"site": "Te", "mean": -1.48, "tensor": [[-1.12, -0.15, -0.09], [-0.09, -1.45, 0.09], [0.06, 0.08, -1.87]]}, {"site": "S1", "mean": -2.19, "tensor": [[-2.56, 0.17, 0.12], [0.15, -2.04, -0.05], [-0.2, 0.05, -1.98]]}, {"site": "S2", "mean": -2.04, "tensor": [[-1.79, -0.16, 0.15], [-0.14, -1.61, 0.33], [0.19, 0.22, -2.74]]}, {"site": "S3", "mean": -2.15, "tensor": [[-1.94, 0.27, -0.25], [0.31, -2.64, -0.39], [-0.24, -0.25, -1.87]]}]}, "structure": {"cell": {"a": 6.277, "b": 6.355, "c": 6.509, "alpha": 112.88, "beta": 114.03, "gamma": 98.78}, "sites": [["Ag", "1a", 0, 0, 0], ["Ag", "1a", 0.4074, 0.3532, 0.0298], ["Ba", "1a", 0.2233, 0.6607, 0.5462], ["Ge", "1a", 0.6632, 0.1142, 0.4728], ["Te", "1a", 0.0145, 0.497, 0.9019], ["S", "1a", 0.3162, 0.1445, 0.4726], ["S", "1a", 0.6607, 0.1095, 0.1278], ["S", "1a", 0.7252, 0.79, 0.5029]], "relaxed_in": "r²SCAN+rVV10", "starting_structure": "a calculated one from the Open Quantum Materials Database"}, "ground_state": {"method": "r²SCAN+rVV10", "program": "dft", "energy_above_hull_meV_per_atom": 50, "magnetic_order": "none"}, "notes_on_the_results": {"notes": ["Where the gap without exact exchange is narrow or closed, as it is here, HSE06's electronic permittivity can be far off."]}, "run_times": {"this_property": ["HSE06 single point (8 atoms, 48 k-points): 19 s on 16 vCPUs (AMD EPYC).", "HSE06 DFPT permittivity and Born charges with their ground state (8 atoms, 48 k-points, 4×4×4 k-mesh for the field's response in a reduced basis, 288-point k-mesh for the sum of the electric susceptibility, 2×2×2 k-mesh for the exact exchange in that response): 15 min on 32 vCPUs (AMD EPYC).", "Together these used 8.0 vCPU-hours."]}}